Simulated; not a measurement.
{"material": "amorphous SiO₂/largely crystalline HfO₂ with an oxide layer of 50% Al and 50% Mg", "family": "dipole layers between amorphous silica and largely crystalline hafnia", "design": {"dopant": "Al", "codopant": "Mg", "share": 50}, "added_cations_1e14_per_cm2": {"Al": 3.63, "Mg": 3.63}, "method": "Learned potentials made this structure. NEP89 quenched the two films, and PET-MAD relaxed them, and then, with every mass set to 25 u, melted the middle of the stack at 5000 K, held it at 3200 K for 4.5 ps, cooled it to 1400 K in 9 ps and then to 100 K, and relaxed it. r²SCAN at 500 eV (PAW, Γ point, dipole correction) then relaxed it for up to 12 steps, towards 0.12 eV/Å. Atoms tagged 0 stayed where the potentials put them, and those tagged 2 moved as one body. The undoped stacks' and crystalline oxides' values were calculated beforehand in the DFT code, with the same PAW files. A threshold shift is the vacuum step of a blank, which is the same stack with a layer of HfO₂, less this stack's.", "check_against_measurements": "This method missed its check: for six elements, differences between mean shifts were 0.32 V off, where 0.25 was allowed and predicting no change gives 0.44. That supports a large change's direction, and not its size. The other quantities are unchecked. Measured with Al alone, in other stacks: +40 mV for each 10¹⁴/cm² (Suarez-Segovia et al., IEEE Electron Device Letters), and +0.12 V for 0.56 nm of its oxide (Zheng et al., IEEE Transactions on Electron Devices, 2022).", "limits": "There is no silicon channel, gate metal or fixed charge, and the layer was put at the interface by hand. The potentials have no explicit long-range electrostatics. PET-MAD's energies favour large dipoles more than r²SCAN's do, so it probably exaggerates differences between layers. The slab's free faces can set its gap. The melt's height is fixed by an assumed volume for each oxide, which the added thickness mostly repeats.", "note": "This is one small glass. Its step scatters from glass to glass by 0.6 to 1.2 V, depending on the layer, so only the mean of many is a prediction. A state's shares are as the DFT code divides it among the atoms, and another division would give other shares.", "zero_of_the_shifts": "The blank only adds HfO₂ to HfO₂, which should shift nothing, yet its vacuum step lies 0.26 ± 0.05 V from that of the stack with no layer, for an unknown cause. So the zero of these shifts is unsure by about that much, and those from the blank were mostly more negative than the measured ones.", "threshold_shift_of_all_cells_V": {"mean": -0.264, "standard_error": 0.083, "cells": 128, "mean_from_the_stack_with_no_layer": 0.0}, "r2SCAN": {"vacuum_step_hafnia_less_silica_eV": -1.245, "slab_gap_eV": 3.656, "highest_filled_state_shares": {"Si": 0.03, "O": 0.95, "Hf": 0.01, "Mg": 0.01, "Al": 0.0}, "lowest_empty_state_shares": {"Si": 0.18, "O": 0.53, "Hf": 0.0, "Mg": 0.29, "Al": 0.0}, "threshold_shift_V": -0.777, "largest_force_left_eV_per_angstrom": 0.087, "dopants": {"Al": {"effective_coordination_number": 4.44, "oxygen_bond_angstrom": 1.817, "share_of_its_oxygens_on_Si": 0.19, "share_of_its_oxygens_on_Hf": 0.88}, "Mg": {"effective_coordination_number": 3.68, "oxygen_bond_angstrom": 1.994, "share_of_its_oxygens_on_Si": 0.71, "share_of_its_oxygens_on_Hf": 0.29}}, "Si_O_Si_bridges": 39, "oxygens_on_one_Si": 18, "O_O_bonds": 0}, "structure_from_the_learned_potentials": {"cell_angstrom": [10.5, 10.5, 28.0], "elements": "Si O Si O Si O Si Si O O O Si O Si O O O Si O O O O Si O Si O O O O Si O O O O O O Si Si Si Si Si O O O O O Si O O O O O O O O O Si O O O Si Si O O O Si O Si O O Si Si O O Hf Hf O O Hf O Hf O O O O Hf Hf O Hf O Hf O O Hf O O O O O Hf O Hf O O O O Hf O O O O Hf O O Hf O O Hf Hf O O Hf O Hf Hf O Hf O O O Hf O O O Hf O O O O O O Hf Hf O O O Mg O Mg O Mg O O Al Al Al O O O Al Mg O", "tags": "010100001111110111111101100110010010111010000111100000100001010011010010121221122121122112221112211121211111221211112211122212121221221222121222111111111111111111", "positions_angstrom": [[3.743, 9.258, 7.153], [4.582, 1.328, 10.732], [0.996, 9.025, 6.312], [2.755, 3.362, 10.03], [5.669, 6.847, 7.319], [3.729, 0.395, 7.367], [1.188, 6.043, 5.992], [9.689, 3.949, 5.761], [8.827, 0.031, 10.23], [7.13, 9.793, 15.512], [8.436, 6.55, 13.419], [8.81, 1.297, 9.252], [3.962, 9.47, 11.552], [4.824, 4.616, 12.197], [6.398, 7.084, 8.744], [8.072, 8.808, 8.085], [6.438, 9.952, 10.825], [7.649, 5.34, 12.794], [0.104, 4.559, 9.87], [1.887, 10.316, 13.014], [6.057, 5.61, 12.488], [7.613, 4.084, 13.864], [3.985, 4.706, 6.114], [10.431, 3.26, 12.231], [5.107, 0.099, 11.638], [5.349, 4.508, 5.188], [6.988, 3.467, 7.021], [8.888, 2.639, 10.081], [4.402, 3.625, 13.428], [10.188, 5.199, 8.426], [9.614, 4.097, 7.388], [1.149, 5.71, 13.125], [8.946, 6.193, 8.711], [3.477, 3.138, 6.352], [3.446, 5.533, 11.824], [4.702, 2.614, 8.434], [6.043, 4.493, 17.348], [8.044, 9.5, 11.236], [4.224, 2.786, 10.013], [4.295, 1.884, 7.049], [9.581, 3.788, 11.022], [2.595, 9.152, 6.004], [4.532, 5.652, 7.364], [8.241, 4.316, 5.055], [0.747, 9.041, 7.922], [5.196, 3.814, 10.836], [2.586, 6.403, 12.95], [1.559, 6.98, 9.777], [2.218, 9.066, 15.503], [8.18, 1.117, 6.017], [0.695, 7.567, 5.645], [9.844, 1.242, 8.027], [0.072, 10.287, 5.823], [0.232, 5.026, 5.175], [1.562, 9.513, 10.437], [2.716, 5.594, 5.588], [6.854, 4.629, 5.87], [5.634, 1.477, 6.237], [7.288, 1.22, 8.428], [8.381, 4.794, 11.418], [9.772, 1.103, 6.375], [2.048, 10.451, 14.62], [5.046, 8.304, 6.816], [3.22, 8.6, 8.546], [8.165, 8.01, 10.576], [8.014, 7.498, 8.997], [6.85, 6.189, 6.38], [1.69, 8.438, 9.184], [0.929, 5.877, 7.603], [10.278, 2.436, 5.577], [2.375, 9.319, 11.82], [7.044, 1.832, 6.932], [5.458, 1.704, 16.093], [3.034, 3.076, 20.932], [5.3, 10.361, 15.128], [1.785, 6.568, 22.518], [5.888, 4.823, 22.942], [3.786, 6.767, 17.179], [8.469, 10.064, 18.733], [0.638, 4.819, 22.945], [1.785, 3.071, 22.518], [4.22, 1.38, 19.267], [8.283, 3.07, 20.932], [9.574, 1.26, 19.343], [1.976, 3.17, 15.123], [9.697, 8.319, 21.414], [7.035, 3.071, 22.519], [8.81, 1.607, 14.86], [3.082, 9.998, 18.798], [0.641, 8.319, 22.939], [4.447, 8.323, 21.414], [5.562, 10.072, 21.129], [3.917, 4.888, 19.355], [8.612, 3.435, 15.353], [9.054, 4.816, 19.243], [0.64, 1.321, 22.941], [8.282, 6.574, 20.932], [9.452, 9.916, 17.027], [0.739, 0.652, 15.259], [8.864, 10.131, 14.705], [3.081, 4.824, 22.89], [8.376, 6.715, 18.755], [0.311, 6.567, 21.129], [9.976, 2.87, 17.239], [4.278, 8.235, 19.271], [4.765, 8.439, 15.617], [0.445, 8.562, 16.727], [9.512, 8.334, 19.347], [0.313, 3.071, 21.128], [3.032, 10.07, 20.931], [1.391, 6.809, 15.958], [9.698, 4.819, 21.415], [1.297, 5.24, 18.181], [7.206, 1.193, 18.409], [1.234, 2.045, 16.717], [4.811, 10.123, 17.56], [8.332, 1.324, 22.89], [1.784, 10.069, 22.515], [2.677, 6.447, 18.818], [2.172, 7.863, 12.436], [7.161, 8.453, 18.399], [9.698, 1.322, 21.414], [5.89, 1.321, 22.944], [7.034, 6.572, 22.517], [8.57, 2.886, 18.722], [3.082, 8.321, 22.889], [5.375, 8.034, 17.538], [3.082, 1.323, 22.883], [9.666, 6.816, 17.216], [8.329, 4.822, 22.887], [4.447, 4.822, 21.415], [5.54, 3.272, 18.347], [8.333, 8.322, 22.89], [8.282, 10.073, 20.933], [3.998, 3.025, 15.274], [5.561, 3.072, 21.13], [3.032, 6.572, 20.932], [5.89, 8.324, 22.941], [1.822, 8.362, 18.375], [0.309, 10.07, 21.128], [5.073, 4.515, 16.092], [4.45, 1.321, 21.413], [7.036, 10.071, 22.519], [5.561, 6.573, 21.127], [6.452, 6.011, 17.908], [10.106, 8.543, 14.879], [0.873, 3.913, 13.723], [5.495, 0.301, 13.184], [6.64, 9.834, 8.787], [1.684, 0.474, 17.873], [10.193, 6.733, 14.064], [8.424, 9.74, 12.754], [10.174, 4.745, 15.294], [3.137, 7.434, 15.613], [5.527, 1.388, 17.88], [0.394, 5.572, 16.725], [3.496, 6.462, 14.243], [3.361, 0.853, 14.974], [2.986, 2.855, 17.406], [3.747, 3.172, 18.97], [2.078, 5.157, 10.267], [7.548, 3.836, 17.047]]}, "structure_after_r2SCAN": {"cell_angstrom": [10.5, 10.5, 28.0], "elements": "Si O Si O Si O Si Si O O O Si O Si O O O Si O O O O Si O Si O O O O Si O O O O O O Si Si Si Si Si O O O O O Si O O O O O O O O O Si O O O Si Si O O O Si O Si O O Si Si O O Hf Hf O O Hf O Hf O O O O Hf Hf O Hf O Hf O O Hf O O O O O Hf O Hf O O O O Hf O O O O Hf O O Hf O O Hf Hf O O Hf O Hf Hf O Hf O O O Hf O O O Hf O O O O O O Hf Hf O O O Mg O Mg O Mg O O Al Al Al O O O Al Mg O", "tags": "010100001111110111111101100110010010111010000111100000100001010011010010121221122121122112221112211121211111221211112211122212121221221222121222111111111111111111", "positions_angstrom": [[3.743, 9.258, 7.153], [4.645, 1.517, 10.71], [0.996, 9.025, 6.312], [2.826, 3.517, 10.149], [5.669, 6.847, 7.319], [3.729, 0.395, 7.367], [1.188, 6.043, 5.992], [9.689, 3.949, 5.761], [8.885, 0.001, 10.169], [7.188, 9.743, 15.476], [8.689, 6.728, 13.12], [8.809, 1.294, 9.245], [4.023, 9.618, 11.449], [5.005, 4.962, 11.846], [6.398, 7.084, 8.744], [8.101, 8.755, 7.974], [6.444, 9.99, 10.604], [7.764, 5.584, 12.567], [0.118, 4.521, 9.858], [1.963, 10.649, 12.783], [6.218, 5.957, 12.204], [7.632, 4.334, 13.63], [3.985, 4.706, 6.114], [10.205, 3.414, 12.379], [5.196, 0.222, 11.455], [5.349, 4.508, 5.188], [6.988, 3.467, 7.021], [8.899, 2.607, 10.121], [4.505, 3.963, 13.032], [10.188, 5.199, 8.426], [9.614, 4.097, 7.388], [1.45, 5.764, 12.472], [8.946, 6.193, 8.711], [3.477, 3.138, 6.352], [3.742, 5.977, 11.386], [4.702, 2.614, 8.434], [6.412, 4.752, 16.819], [8.013, 9.502, 11.12], [4.293, 2.951, 9.985], [4.295, 1.884, 7.049], [9.534, 3.832, 10.99], [2.595, 9.152, 6.004], [4.532, 5.652, 7.364], [8.241, 4.316, 5.055], [0.747, 9.041, 7.922], [5.365, 4.05, 10.551], [2.812, 6.642, 12.572], [1.468, 7.074, 9.804], [2.359, 9.369, 15.218], [8.18, 1.117, 6.017], [0.695, 7.567, 5.645], [9.844, 1.242, 8.027], [0.072, 10.287, 5.823], [0.232, 5.026, 5.175], [1.603, 9.667, 10.327], [2.716, 5.594, 5.588], [6.854, 4.629, 5.87], [5.634, 1.477, 6.237], [7.288, 1.22, 8.428], [8.373, 4.911, 11.191], [9.772, 1.103, 6.375], [2.207, 10.775, 14.38], [5.046, 8.304, 6.816], [3.22, 8.6, 8.546], [8.154, 8.013, 10.498], [8.016, 7.488, 8.941], [6.85, 6.189, 6.38], [1.684, 8.495, 9.172], [0.929, 5.877, 7.603], [10.278, 2.436, 5.577], [2.426, 9.551, 11.7], [7.044, 1.832, 6.932], [5.733, 1.992, 15.675], [3.337, 3.344, 20.458], [5.481, 10.624, 14.827], [2.089, 6.836, 22.044], [6.192, 5.091, 22.468], [4.08, 7.055, 16.715], [8.697, 10.319, 18.314], [0.942, 5.087, 22.471], [2.089, 3.338, 22.044], [4.581, 1.664, 18.822], [8.587, 3.338, 20.459], [9.829, 1.536, 18.868], [2.256, 3.475, 14.807], [10.0, 8.586, 20.94], [7.339, 3.339, 22.045], [8.791, 1.652, 14.528], [3.363, 10.234, 18.349], [0.944, 8.587, 22.465], [4.751, 8.59, 20.94], [5.866, 10.34, 20.655], [4.271, 5.169, 18.891], [8.953, 3.564, 14.768], [9.319, 5.071, 18.784], [0.944, 1.589, 22.467], [8.586, 6.842, 20.458], [9.676, 10.135, 16.605], [0.975, 1.071, 15.026], [8.875, 10.192, 14.54], [3.385, 5.092, 22.417], [8.63, 6.962, 18.313], [0.615, 6.835, 20.655], [10.251, 3.189, 16.787], [4.61, 8.487, 18.786], [4.855, 8.73, 15.119], [0.626, 8.731, 16.388], [9.826, 8.591, 18.852], [0.617, 3.339, 20.654], [3.335, 10.338, 20.457], [1.596, 7.053, 15.472], [10.002, 5.087, 20.941], [1.632, 5.485, 17.684], [7.478, 1.432, 17.942], [1.548, 2.394, 16.443], [5.052, 10.408, 17.096], [8.636, 1.592, 22.416], [2.088, 10.337, 22.042], [3.009, 6.702, 18.346], [2.178, 8.128, 12.415], [7.407, 8.698, 18.066], [10.002, 1.589, 20.941], [6.193, 1.589, 22.47], [7.337, 6.84, 22.043], [8.812, 3.154, 18.225], [3.386, 8.589, 22.415], [5.709, 8.326, 16.996], [3.385, 1.59, 22.41], [9.923, 6.996, 16.776], [8.633, 5.09, 22.413], [4.751, 5.09, 20.941], [5.949, 3.572, 17.901], [8.636, 8.589, 22.417], [8.585, 10.34, 20.459], [4.261, 3.32, 14.898], [5.865, 3.339, 20.656], [3.336, 6.839, 20.458], [6.194, 8.592, 22.467], [2.106, 8.61, 17.946], [0.613, 10.338, 20.655], [5.361, 4.803, 15.641], [4.753, 1.589, 20.939], [7.339, 10.339, 22.046], [5.865, 6.841, 20.653], [6.796, 6.279, 17.368], [10.307, 8.781, 14.512], [1.177, 4.112, 13.379], [5.752, 0.49, 12.922], [6.655, 9.787, 8.599], [1.984, 0.846, 17.614], [10.49, 6.974, 13.634], [8.317, 9.739, 12.641], [10.464, 4.988, 14.808], [3.324, 7.706, 15.192], [5.817, 1.67, 17.434], [0.657, 5.768, 16.259], [3.664, 6.607, 13.895], [3.586, 1.106, 14.645], [3.386, 3.143, 16.993], [4.143, 3.457, 18.537], [2.014, 5.274, 10.344], [7.888, 4.074, 16.47]]}, "run_times": ["melt and quench of 2 cells with the learned potential PET-MAD, 64 runs (162 atoms): 2,383 to 5,736 s each on 4 vCPUs (AMD EPYC, Intel Xeon).", "r²SCAN relaxation, 128 runs (162 atoms): 90 to 1,083 s each on 16 vCPUs (AMD EPYC, Intel Xeon).", "HSE06 single point, 4 runs (162 atoms): 473 to 665 s each on 16 vCPUs (AMD EPYC, Intel Xeon)."]}